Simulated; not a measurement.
{"formula": "Bi2I4O13", "space_group": "P2_12_12_1", "property": "the gap and the moments in HISS, a hybrid with two range separations", "method": {"name": "a middle-range hybrid, starting from the crystal as relaxed in r²SCAN", "program": "dft", "run_in": "HISS", "in_general": "HISS has exact exchange only at middle range (Lucero et al., 2012). Spin–orbit coupling and zero-point motion are left out. Allowing for those, in our tests it usually beat HSE06 in main-group semiconductors above 1.5 eV (tetrahedral ones mostly within 0.3), copper and silver halides, and wide-gap ionic crystals, though there it stays too narrow. Narrower gaps were too wide, and transition-metal oxides' by up to 3 eV. The DFT code gives the levels and the moments, and our own scripts find the band edges among them.", "caveats": ["Spin–orbit coupling, which is left out, may narrow this gap. In our tests on 266 insulators with bismuth, pooled over methods from PBE and r²SCAN to hybrids and G₀W₀, it took 0.45 eV off the gap in the median, and up to 1.7.", "The authors of HISS fitted its three parameters partly to the band gaps of a small set of solids, and this crystal may have been among them."]}, "notes": ["The DFT code calculated the crystal as relaxed in r²SCAN, with no atom moved, in HISS, which has exact exchange only at middle range, on PBE: at most 36%, where two electrons are 0.8 Å apart, and none where they meet or are far apart."], "structure": {"cell": {"a": 5.763, "b": 12.386, "c": 16.952}, "sites": [["Bi", "4a", 0.2115, 0.1535, 0.174], ["Bi", "4a", 0.2317, 0.5127, 0.2031], ["I", "4a", 0.0607, 0.1409, 0.9694], ["I", "4a", 0.1172, 0.5485, 0.9272], ["I", "4a", 0.1839, 0.8286, 0.2368], ["I", "4a", 0.2377, 0.8334, 0.9099], ["O", "4a", 0.0257, 0.0695, 0.3968], ["O", "4a", 0.0384, 0.5076, 0.5588], ["O", "4a", 0.0408, 0.6324, 0.4263], ["O", "4a", 0.0619, 0.1673, 0.5574], ["O", "4a", 0.0787, 0.5358, 0.8203], ["O", "4a", 0.094, 0.9446, 0.5509], ["O", "4a", 0.087, 0.3307, 0.2028], ["O", "4a", 0.0902, 0.8465, 0.8145], ["O", "4a", 0.1012, 0.2897, 0.39], ["O", "4a", 0.0908, 0.9829, 0.2239], ["O", "4a", 0.1068, 0.1528, 0.8147], ["O", "4a", 0.1322, 0.6671, 0.2633], ["O", "4a", 0.1923, 0.717, 0.5606]], "relaxed_in": "r²SCAN", "starting_structure": "a measured one from the Crystallography Open Database"}, "values": {"band_gap_by_HISS_in_eV": 5.07, "excess_of_the_least_direct_gap_over_the_band_gap_by_HISS_in_eV": 0.01}, "notes_on_the_results": {"notes": ["Band gap (HISS): 5.07 eV, indirect, from the zone-boundary point k = (0.5, 0, 0.5) to Γ. The least direct gap is 5.08 eV, at Γ. Spin–orbit coupling, which is left out, may narrow this gap. In our tests on 266 insulators with bismuth, pooled over methods from PBE and r²SCAN to hybrids and G₀W₀, it took 0.45 eV off the gap in the median, and up to 1.7. r²SCAN's own gap is 3.62 eV, and direct. Here k is in the reciprocal axes of the conventional cell."]}, "run_times": {"this_calculation": ["HISS single point with band energies (76 atoms, 4 k-points, bands at 7 k-points): 18 min on 32 vCPUs (Intel Xeon)."]}}